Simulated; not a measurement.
{"material": "amorphous B₀.₆Ta₀.₄O₁.₉ on monolayer MoSe₂", "family": "amorphous insulators on monolayer channels", "design": {"channel": "MoSe2", "host": "B", "guest": "Ta", "share": 0.4, "nitrogen": 0}, "what": "one cell of amorphous B₀.₆Ta₀.₄O₁.₉", "formula": "Ta16B24O76", "method": "Quenched from the melt with the learned potential PET-MAD, which also gave the vibrations, and relaxed with its cell in r²SCAN (our DFT code). The gap with vibrations is from one snapshot, so its difference from the gap at rest is noisy. A gap is at Γ. It passes over one filled level for every 20 anions, and up to as many empty ones that are spread over fewer than ten atoms. The optical permittivity is from r²SCAN in VASP.", "check_against_measurements": {"summary": "This method failed its check, against 20 barriers for holes by photoemission on MoS₂ and WS₂ of one or more layers. A change of insulator was 1.31 eV off (root mean square), where 0.5 was allowed and predicting no change gives 1.28. The values were 1.0 eV off, and the worst, one each of TiO₂ and ZnO, 2.5 eV. Three changes of channel on silica were 0.95 eV off, against 0.57. Six conduction edges by internal photoemission were from 0.4 eV too low to 1.4 eV too high. These figures are from before hydrogen was tethered to the anions in the melt. The channel's gap, which the barrier for electrons subtracts, is unchecked, as are the density, the permittivity and the bonds.", "properties": {}}, "caveats": ["By our own rule, a cell is partly crystallised if its cations' strongest Bragg peak is over half a perfect crystal's. Glassy ones have 0.15 to 0.4 of it, and some lie between.", "The hybrid's gaps of these glasses can miss those of real films by about 2 eV either way. Silica's is 9.9 eV against a measured 8.9 (Afanas'ev and Stesmans, 2000)."], "quench_ps": 13.8, "partly_crystallised": false, "density_g_cm3": 4.333, "optical_permittivity_zz": 2.928, "gap_ev": {"r2scan": 4.314, "hse06": 5.423, "dielectric_dependent_pbe0": 7.081, "dielectric_dependent_pbe0_with_vibrations": 6.857}, "cations": {"B": {"anions_around": 2.958, "median_bond_angstrom": 1.365}, "Ta": {"anions_around": 5.5, "median_bond_angstrom": 1.934}}, "largest_force_left_ev_angstrom": 0.035, "structure_from_learned_potential": {"lattice_angstrom": [[11.855, 0.0, 0.0], [0.0, 11.855, 0.0], [0.0, 0.0, 11.855]], "sites_fractional": [["O", 0.0025, 0.8828, 0.4975], ["Ta", 0.7633, 0.4569, 0.7188], ["O", 0.6542, 0.2556, 0.0312], ["B", 0.7509, 0.0352, 0.9429], ["B", 0.0741, 0.058, 0.9038], ["O", 0.1182, 0.1604, 0.4835], ["O", 0.9473, 0.25, 0.5426], ["B", 0.8612, 0.2076, 0.3204], ["B", 0.0073, 0.3308, 0.047], ["O", 0.5228, 0.3621, 0.1328], ["O", 0.7156, 0.4122, 0.1374], ["O", 0.5894, 0.5867, 0.8781], ["O", 0.8233, 0.7598, 0.8863], ["O", 0.9889, 0.3965, 0.9544], ["Ta", 0.9225, 0.6612, 0.8033], ["O", 0.3686, 0.7208, 0.5024], ["O", 0.2294, 0.2037, 0.6925], ["Ta", 0.7022, 0.5622, 0.1976], ["O", 0.0921, 0.3535, 0.1213], ["O", 0.4174, 0.0513, 0.6334], ["O", 0.3633, 0.027, 0.0677], ["Ta", 0.1052, 0.7281, 0.2283], ["O", 0.393, 0.0623, 0.8306], ["B", 0.4373, 0.9351, 0.6186], ["O", 0.5665, 0.2245, 0.4991], ["O", 0.0818, 0.3686, 0.6329], ["B", 0.0113, 0.1968, 0.462], ["B", 0.6969, 0.0766, 0.2643], ["O", 0.2589, 0.816, 0.9301], ["Ta", 0.2505, 0.1174, 0.5599], ["O", 0.0258, 0.7063, 0.9354], ["B", 0.8049, 0.837, 0.9695], ["Ta", 0.4187, 0.4524, 0.2177], ["O", 0.1945, 0.6869, 0.0963], ["O", 0.7016, 0.3634, 0.5837], ["B", 0.393, 0.0444, 0.1789], ["O", 0.3061, 0.4409, 0.762], ["O", 0.1857, 0.0774, 0.9], ["O", 0.969, 0.8107, 0.3047], ["O", 0.8003, 0.1261, 0.2672], ["Ta", 0.2412, 0.3674, 0.6327], ["O", 0.4391, 0.8685, 0.7106], ["Ta", 0.8066, 0.8538, 0.2336], ["O", 0.833, 0.913, 0.3873], ["B", 0.8648, 0.42, 0.3271], ["O", 0.1353, 0.7016, 0.5213], ["B", 0.5605, 0.5881, 0.7645], ["Ta", 0.3526, 0.6938, 0.0383], ["O", 0.561, 0.5493, 0.2488], ["O", 0.3217, 0.2839, 0.5294], ["O", 0.9323, 0.2446, 0.0686], ["O", 0.3981, 0.1516, 0.2171], ["Ta", 0.5976, 0.2336, 0.8809], ["B", 0.6328, 0.2944, 0.5428], ["O", 0.7017, 0.6118, 0.0409], ["O", 0.4192, 0.9594, 0.2511], ["O", 0.4532, 0.7565, 0.9298], ["O", 0.8926, 0.3624, 0.6961], ["O", 0.8508, 0.8342, 0.0771], ["B", 0.2621, 0.5021, 0.8511], ["O", 0.021, 0.5337, 0.8156], ["O", 0.6959, 0.9678, 0.2181], ["O", 0.9954, 0.7718, 0.7128], ["O", 0.4656, 0.7914, 0.3448], ["O", 0.7292, 0.7242, 0.2493], ["O", 0.8506, 0.589, 0.677], ["O", 0.1295, 0.572, 0.3297], ["O", 0.8198, 0.3141, 0.3329], ["O", 0.2189, 0.761, 0.3261], ["B", 0.9749, 0.3257, 0.6253], ["B", 0.9176, 0.1581, 0.9946], ["B", 0.9392, 0.8714, 0.4055], ["O", 0.4594, 0.9001, 0.5121], ["O", 0.2284, 0.7711, 0.7138], ["O", 0.1762, 0.4515, 0.912], ["O", 0.4444, 0.3395, 0.3385], ["O", 0.9889, 0.6064, 0.2069], ["O", 0.6018, 0.1243, 0.3049], ["B", 0.4298, 0.8449, 0.2502], ["Ta", 0.2595, 0.6211, 0.4342], ["B", 0.0628, 0.4626, 0.8954], ["Ta", 0.4638, 0.1878, 0.362], ["O", 0.3521, 0.1002, 0.4324], ["O", 0.2392, 0.2434, 0.0425], ["O", 0.4624, 0.6389, 0.7305], ["O", 0.039, 0.9466, 0.9066], ["O", 0.4029, 0.556, 0.0862], ["O", 0.4066, 0.7847, 0.1552], ["O", 0.3551, 0.556, 0.3279], ["O", 0.2991, 0.6066, 0.8811], ["O", 0.9647, 0.174, 0.3601], ["O", 0.5223, 0.1852, 0.7387], ["O", 0.6755, 0.3532, 0.8163], ["B", 0.446, 0.102, 0.7385], ["B", 0.0287, 0.5333, 0.2873], ["B", 0.2045, 0.3286, 0.1119], ["Ta", 0.3246, 0.1359, 0.9594], ["O", 0.9793, 0.4375, 0.3279], ["O", 0.2518, 0.5019, 0.5392], ["O", 0.6817, 0.0988, 0.8762], ["O", 0.1964, 0.9671, 0.5935], ["O", 0.7855, 0.5414, 0.8692], ["O", 0.9978, 0.144, 0.9109], ["O", 0.8326, 0.0828, 0.0086], ["B", 0.6313, 0.3422, 0.103], ["B", 0.6923, 0.5803, 0.9309], ["O", 0.6279, 0.5413, 0.6856], ["O", 0.7336, 0.9228, 0.9402], ["B", 0.432, 0.8034, 0.4545], ["Ta", 0.1112, 0.8225, 0.6102], ["Ta", 0.3675, 0.7504, 0.7922], ["Ta", 0.1101, 0.8238, 0.9816], ["O", 0.2797, 0.3857, 0.1757], ["O", 0.0873, 0.8639, 0.1339], ["O", 0.4459, 0.2424, 0.9397], ["O", 0.7952, 0.511, 0.3195]]}, "structure_after_r2scan": {"lattice_angstrom": [[11.885, -0.225, 0.082], [-0.225, 11.789, 0.117], [0.082, 0.117, 11.961]], "sites_fractional": [["O", 0.0065, 0.8734, 0.4968], ["Ta", 0.7644, 0.4631, 0.7129], ["O", 0.6388, 0.2523, 0.0277], ["B", 0.7437, 0.0301, 0.9475], ["B", 0.0699, 0.06, 0.9109], ["O", 0.1234, 0.1723, 0.4856], ["O", 0.9509, 0.2557, 0.5428], ["B", 0.8642, 0.1951, 0.3264], ["B", 0.002, 0.3292, 0.0512], ["O", 0.509, 0.3673, 0.1188], ["O", 0.7043, 0.4015, 0.1396], ["O", 0.591, 0.5921, 0.8812], ["O", 0.8274, 0.7629, 0.8915], ["O", 0.9829, 0.4026, 0.9649], ["Ta", 0.9234, 0.6642, 0.8104], ["O", 0.3712, 0.7198, 0.4962], ["O", 0.2269, 0.2013, 0.6953], ["Ta", 0.7032, 0.5524, 0.1961], ["O", 0.0918, 0.3414, 0.1192], ["O", 0.4129, 0.0524, 0.6302], ["O", 0.3593, 0.0336, 0.0641], ["Ta", 0.1061, 0.7284, 0.2298], ["O", 0.3903, 0.0594, 0.8276], ["B", 0.4383, 0.9385, 0.6115], ["O", 0.5764, 0.2318, 0.4876], ["O", 0.084, 0.3666, 0.6458], ["B", 0.0154, 0.2016, 0.4656], ["B", 0.7001, 0.0634, 0.2684], ["O", 0.2593, 0.8201, 0.9261], ["Ta", 0.2535, 0.1251, 0.5601], ["O", 0.0244, 0.7059, 0.9427], ["B", 0.8044, 0.8364, 0.9749], ["Ta", 0.4136, 0.4543, 0.2146], ["O", 0.1948, 0.691, 0.0964], ["O", 0.7035, 0.38, 0.5736], ["B", 0.3915, 0.0502, 0.1731], ["O", 0.304, 0.4449, 0.7673], ["O", 0.1818, 0.0808, 0.8981], ["O", 0.9734, 0.8066, 0.3052], ["O", 0.8078, 0.1074, 0.2761], ["Ta", 0.2432, 0.3691, 0.6402], ["O", 0.4516, 0.8718, 0.7028], ["Ta", 0.8088, 0.8472, 0.2373], ["O", 0.8361, 0.8982, 0.3915], ["B", 0.8615, 0.4072, 0.3255], ["O", 0.1402, 0.6991, 0.525], ["B", 0.5622, 0.5929, 0.7689], ["Ta", 0.3516, 0.7008, 0.0364], ["O", 0.5603, 0.5456, 0.2449], ["O", 0.3304, 0.2903, 0.5415], ["O", 0.9211, 0.2445, 0.0738], ["O", 0.4079, 0.1571, 0.2093], ["Ta", 0.5985, 0.23, 0.875], ["B", 0.6388, 0.306, 0.5315], ["O", 0.7061, 0.6047, 0.0407], ["O", 0.408, 0.9638, 0.2476], ["O", 0.4538, 0.766, 0.9265], ["O", 0.8905, 0.3669, 0.6916], ["O", 0.8508, 0.8356, 0.0806], ["B", 0.2596, 0.5059, 0.8539], ["O", 0.0188, 0.5376, 0.8208], ["O", 0.6941, 0.9541, 0.2255], ["O", 0.0029, 0.7759, 0.7189], ["O", 0.4666, 0.7989, 0.3389], ["O", 0.7343, 0.7128, 0.2519], ["O", 0.8558, 0.5965, 0.6782], ["O", 0.1232, 0.5721, 0.3362], ["O", 0.8172, 0.2987, 0.3339], ["O", 0.2225, 0.7603, 0.3234], ["B", 0.976, 0.3288, 0.6276], ["B", 0.9115, 0.1565, 0.0028], ["B", 0.9424, 0.8616, 0.4072], ["O", 0.4544, 0.9068, 0.5043], ["O", 0.2363, 0.7763, 0.7095], ["O", 0.1713, 0.455, 0.9146], ["O", 0.4516, 0.3406, 0.332], ["O", 0.9919, 0.6007, 0.2053], ["O", 0.6074, 0.1163, 0.302], ["B", 0.427, 0.8505, 0.2457], ["Ta", 0.2577, 0.62, 0.4333], ["B", 0.0586, 0.467, 0.9013], ["Ta", 0.473, 0.1887, 0.3531], ["O", 0.3555, 0.1125, 0.4299], ["O", 0.245, 0.2457, 0.0391], ["O", 0.4666, 0.6437, 0.734], ["O", 0.0341, 0.9473, 0.9141], ["O", 0.3968, 0.5622, 0.0878], ["O", 0.4086, 0.7907, 0.1509], ["O", 0.3499, 0.5523, 0.3269], ["O", 0.2989, 0.6114, 0.882], ["O", 0.9677, 0.1705, 0.3676], ["O", 0.5312, 0.1761, 0.7332], ["O", 0.6812, 0.3514, 0.8118], ["B", 0.4468, 0.0977, 0.7353], ["B", 0.0267, 0.5286, 0.2881], ["B", 0.2042, 0.3234, 0.1107], ["Ta", 0.3225, 0.1396, 0.9521], ["O", 0.9759, 0.4289, 0.3252], ["O", 0.2495, 0.5007, 0.5402], ["O", 0.677, 0.0936, 0.8812], ["O", 0.1954, 0.9713, 0.5884], ["O", 0.7847, 0.5439, 0.8664], ["O", 0.9982, 0.1461, 0.9254], ["O", 0.8247, 0.0796, 0.0124], ["B", 0.6164, 0.3393, 0.0967], ["B", 0.6937, 0.5802, 0.9305], ["O", 0.6281, 0.5445, 0.6917], ["O", 0.7277, 0.916, 0.9471], ["B", 0.4319, 0.8082, 0.4479], ["Ta", 0.1158, 0.822, 0.6094], ["Ta", 0.3724, 0.7558, 0.7894], ["Ta", 0.1118, 0.826, 0.983], ["O", 0.2742, 0.3805, 0.1802], ["O", 0.0927, 0.8653, 0.1337], ["O", 0.4434, 0.2481, 0.9203], ["O", 0.7917, 0.4955, 0.3167]]}, "run_times": ["r²SCAN and HSE06 on the channel in our DFT code, 2 runs (3 to 12 atoms): 10 to 58 s each on 16 vCPUs (AMD EPYC).", "melt, quench and vibrations of the glass with PET-MAD, 6 runs (116 atoms): 1,143 to 2,749 s each on 4 vCPUs (AMD EPYC, Intel Xeon).", "r²SCAN relaxation of the glass in our DFT code, 6 runs (116 atoms): 215 to 746 s each on 16 vCPUs (AMD EPYC, Intel Xeon).", "levels of the glass in our DFT code, once with HSE06 and twice with dielectric-dependent PBE0, 6 runs (116 atoms): 225 to 488 s each on 16 vCPUs (AMD EPYC, Intel Xeon).", "melt and quench of the film with PET-MAD, 16 runs (145 atoms): 2,550 to 3,404 s each on 4 vCPUs (AMD EPYC).", "relaxation of the sheet on the film with PET-MAD and D3, 16 runs (181 atoms): 403 to 692 s each on 4 vCPUs (AMD EPYC).", "r²SCAN+rVV10 relaxation of the stack in our DFT code, 16 runs (181 atoms): 81 to 337 s each on 16 vCPUs (AMD EPYC, Intel Xeon)."]}